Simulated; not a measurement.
{"formula": "EuMgPd", "space_group": "Pnma", "property": "magnetic moments under pressure", "method": {"name": "r²SCAN, from cells of slightly less and more volume with the shape and atoms relaxed, at 0 K", "program": "dft", "known_error": "In our tests of r²SCAN on three strongly magnetic metals, the net moment's fall with pressure was within 12% of the measured one in two of them, but three times too small in YFe₂, and in 29 crystals whose d ln m/d ln V was 1 or more, another meta-GGA found no magnetic order in half, and typically differed by a factor of two in the rest."}, "notes": ["The remaining notes are on the crystal's structure and ground state.", "r²SCAN puts Eu's filled 4f levels too high, which narrows the gap of a compound of divalent Eu or closes it, and its volume can be 5% too small.", "r²SCAN can choose the wrong magnetic order in a metal."], "caution": "The crystal's structure or ground state is in some doubt; see the notes after the results.", "structure": {"cell": {"a": 7.458, "b": 4.361, "c": 8.638}, "sites": [["Eu", "4c", 0.0336, 0.25, 0.1764], ["Mg", "4c", 0.1352, 0.25, 0.5597], ["Pd", "4c", 0.2703, 0.25, 0.8756]], "relaxed_in": "r²SCAN", "starting_structure": "a measured one from the Crystallography Open Database"}, "values": {"log_moment_slope_with_log_volume": 0.02, "hydrostatic_bulk_modulus_GPa": 52.9}, "ground_state": {"method": "r²SCAN", "program": "dft", "energy_above_hull_meV_per_atom": 0, "magnetic_order": "ferromagnetic", "kind_of_order_is_decided_in_this_method": false}, "notes_on_the_results": {"notes": ["With 2% less and more volume (steps of 0.02 in ln V), and the shape and atoms relaxed, in the same magnetic order, the pressure changes by +1.10 and −1.01 GPa, which is a bulk modulus of 52.9 GPa. Each 1% of volume changes a by 0.35%, b by 0.28% and c by 0.37%.", "The integral of the spin density's size, which is 2.41 μB per atom, changes by −0.03% when squeezed and by +0.03% when stretched, so d ln m/d ln V is 0.02. The net moment changes by −0.001 and +0.002 μB per formula unit.", "The remaining notes are on the crystal's structure and ground state.", "Learned potentials relaxed some other structures of this formula and put them higher, and DFT didn't calculate them, so one may still be lower.", "The magnetic order is undecided, since the lowest states are too close to rank with confidence."]}, "run_times": {"this_property": ["r²SCAN relaxation in a fixed cell, 6 runs (12 atoms, 320 k-points, spin-polarised): from 35 s (1 step) to 54 s (3 steps) on 16 vCPUs (AMD EPYC), summing to 4.5 min."]}}